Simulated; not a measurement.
{"formula": "CaScIrO6", "space_group": "P-31c", "property": "surface energy and work function", "of": {"face": "(1 0 -1 2)", "termination": "O, with O at 0.09 Å, O at 0.20 Å and O at 0.38 Å beneath it as cut"}, "method": {"name": "r²SCAN on a slab", "program": "dft", "known_error": "In our r²SCAN tests on four faces of Fe and Ni, work functions were 0.25 to 1.0 eV too low, and Fe's mean surface energy matched measurement; other magnets' are untested."}, "notes": ["The slab was started in the crystal's magnetic order, and no other was tried at the face.", "The surface stress is rough: in our test on one face of a metal, it went from 0.8 to 1.9 N/m with the mesh and the thickness.", "The moments are sizes, for each element's outermost atoms, however deep those lie. Each is within a sphere whose radius is about 0.4 of its atom's shortest bond, so a change in that bond at the face changes the value by that alone.", "The cut breaks 5.7 Ca–O (2.36 Å), 2.8 Ir–O (1.90 Å) and 2.8 Sc–O (2.09 Å) bonds per nm², for the two new faces together.", "The slab is bare and stoichiometric. A learned potential (PET-OMat) chose its cut and starting positions, from which r²SCAN relaxed it. A reconstruction may have been missed, and no other thickness was tried.", "The values leave out spin–orbit coupling.", "The remaining notes are on the crystal's structure and ground state.", "Without a U, r²SCAN can turn an insulating oxide or halide with moments into a metal.", "The magnetic orders were compared without spin–orbit coupling, which is strong on Ir, and can change which is lowest.", "r²SCAN can give a metal moments that are too large, or that the real one lacks, and can choose the wrong order."], "caution": "Some of these results are doubtful; see the notes after them.", "structure": {"cell": {"a": 5.27, "c": 9.759}, "sites": [["Ca", "2b", 0, 0, 0], ["Sc", "2c", "1/3", "2/3", 0.25], ["Ir", "2d", "2/3", "1/3", 0.25], ["O", "12i", 0.0279, 0.3771, 0.6409]], "relaxed_in": "r²SCAN", "starting_structure": "a calculated one from the Alexandria database", "slab": {"atoms": 72, "thickness_A": 13.3, "surface_cell": {"a": 5.27, "b": 13.36, "gamma": 90.0}}}, "values": {"surface_energy_J_per_m2": 0.83, "work_function_eV": 6.45, "tensile_surface_stress_averaged_over_directions_N_per_m": 0.1, "outer_atoms_move_out_from_slab_middle_A": {"O": -0.03}, "moment_within_spheres_of_topmost_atoms_μB": {"Ir": 0.55}, "their_moment_within_spheres_in_the_crystal_μB": {"Ir": 0.79}}, "ground_state": {"method": "r²SCAN", "program": "dft", "energy_above_hull_meV_per_atom": 92, "magnetic_order": "ferromagnetic"}, "notes_on_the_results": {"notes": ["Relaxing moves O atoms by up to 1.4 Å, so the values are of a face that has rearranged, and may no longer end as it was cut.", "Another cut of this face, which the learned potential puts about as low or lower, wasn't calculated to the end or failed a check.", "The remaining notes are on the crystal's structure and ground state.", "The Ir ions lie on a symmetry axis and, by a rough count from the net moment, may have their d level partly filled. Uniform strains that split it led to no clearly lower state, but no run started from a Jahn–Teller distortion that alternates from ion to ion. So r²SCAN could have missed a gap that needs such a distortion, or an order of the orbitals or charges."]}, "run_times": {"this_property": ["The learned potential PET-OMat, first guess at the structure, which DFT may not use (18 atoms): 36 s on 4 vCPUs (AMD EPYC).", "The learned potential PET-OMat, screening and relaxations of candidate slabs, 4 runs: from 93 s (at most 96 atoms, 1 face) to 7.0 min (at most 96 atoms, 11 faces) on 16 vCPUs (AMD EPYC), summing to 17 min.", "r²SCAN relaxation in a fixed cell, 5 runs (spin-polarised, cell with vacuum): from 77 s (36 atoms, 49 k-points, 5 steps) to 4.7 min (72 atoms, 21 k-points, 9 steps) on 16 vCPUs, summing to 16 min.", "r²SCAN single point, 9 runs (spin-polarised): from 19 s (18 atoms, 847 k-points) to 9.8 min (72 atoms, 55 k-points, cell with vacuum) on 16 vCPUs, summing to 30 min.", "Together these used 17 vCPU-hours.", "These runs were for 5 cuts of its faces together."]}}